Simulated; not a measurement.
{"series": "Monolayers with Sc on the site of a cation", "what_changes": "the host", "about": "These values are gathered from the members' own records, and the series may have further members that aren't given here. A pair of members is compared in the methods that have both. The methods disagree on it if two put it in opposite orders, each by more than any stated margin, and it's otherwise too close to tell if one is within that margin. Signs are counted likewise. A percentage is null where the mean size is within the margin. Agreement between methods doesn't show that they're right.", "quantities": [{"quantity": "the neutral defect's formation energy, with every element from its own phase, in eV", "methods_and_checks": ["Plane-wave DFT, of single defects or pairs in free-standing monolayers, in cells of 72 to 252 sites at Γ, with no spin–orbit coupling. Each charge's lowest shape and spin was searched for, and charged cells are corrected to a lone defect. HSE06, r²SCAN+rVV10 and rev-vdW-DF2 are relaxed on their own lattices. The screened hybrid, whose exact exchange follows the sheet's screening, is a single point on HSE06's structure. X_Y is X on a site of Y, v a vacancy, ad an adatom and i an interstitial. The levels missed their lab check, by about 15% of the gap against 12 that were measured on substrates, and ordered those no better than chance. HSE06's type of doping was right in 24 of 26 cases. No formation energy was checked against a measurement."], "members": [{"member": "Sc_Mo in MoS₂", "HSE06": 0.71, "r²SCAN+rVV10": 0.33, "rev-vdW-DF2": 0.53}, {"member": "Sc_W in WS₂", "HSE06": 0.39, "r²SCAN+rVV10": 0.0, "rev-vdW-DF2": 0.19}, {"member": "Sc_W in WSe₂", "HSE06": -0.36, "r²SCAN+rVV10": -0.7, "rev-vdW-DF2": -0.41}, {"member": "Sc_Mo in MoSe₂", "HSE06": 0.04, "r²SCAN+rVV10": -0.24, "rev-vdW-DF2": 0.05}, {"member": "Sc_Mo in MoTe₂", "HSE06": -0.67, "r²SCAN+rVV10": -0.83, "rev-vdW-DF2": -0.48}, {"member": "Sc_B in h-BN", "note": "The defect bends or strains the whole cell, so its energies depend on the cell's size, and a substrate would change them.", "HSE06": 2.55, "r²SCAN+rVV10": 2.43, "rev-vdW-DF2": 2.38}, {"member": "Sc_In in InSe", "HSE06": -1.45, "r²SCAN+rVV10": -1.38, "rev-vdW-DF2": -1.39}, {"member": "Sc_Hf in HfS₂", "note": "A carrier spreads over the cell, so this value depends on the cell's size. In r²SCAN+rVV10 it moves by +0.21 eV from Γ to the zone's boundary.", "HSE06": 1.04, "r²SCAN+rVV10": 0.7, "rev-vdW-DF2": 0.45}, {"member": "Sc_Zr in ZrS₂", "note": "A carrier spreads over the cell, so this value depends on the cell's size. In r²SCAN+rVV10 it moves by +0.20 eV from Γ to the zone's boundary.", "HSE06": 1.11, "r²SCAN+rVV10": 0.81, "rev-vdW-DF2": 0.55}, {"member": "Sc_Hf in HfSe₂", "note": "A carrier spreads over the cell, so this value depends on the cell's size. In r²SCAN+rVV10 it moves by +0.26 eV from Γ to the zone's boundary.", "HSE06": 0.21, "r²SCAN+rVV10": -0.06, "rev-vdW-DF2": -0.28}, {"member": "Sc_Zr in ZrSe₂", "note": "A carrier spreads over the cell, so this value depends on the cell's size. In r²SCAN+rVV10 it moves by +0.26 eV from Γ to the zone's boundary.", "HSE06": 0.34, "r²SCAN+rVV10": 0.13, "rev-vdW-DF2": -0.11}, {"member": "Sc_Pt in PtSe₂", "note": "Its reservoir is a metal that HSE06 suits poorly.", "HSE06": -2.19, "r²SCAN+rVV10": -2.65, "rev-vdW-DF2": -2.39}, {"member": "Sc_Sn in SnS₂", "note": "At the charge 0, r²SCAN+rVV10 has another shape or spin than HSE06, and rev-vdW-DF2 starts from that.", "HSE06": -2.36, "r²SCAN+rVV10": -2.35, "rev-vdW-DF2": -2.3}], "agreement": {"margin": 0.1, "all methods": {"on_each_member's_sign": {"agree": 9, "disagree": 2, "too_close_to_tell": 2}, "on_each_pair's_order": {"agree": 69, "disagree": 4, "too_close_to_tell": 5}}, "r²SCAN+rVV10 against HSE06": {"on_each_member's_sign": {"agree": 10, "disagree": 0, "too_close_to_tell": 3}, "on_each_pair's_order": {"agree": 74, "disagree": 1, "too_close_to_tell": 3}, "mean_difference": -0.244, "mean_absolute_difference_as_percent_of_the_mean_size": 24.8, "mean_absolute_difference_in_changes_between_members_as_percent_of_their_mean_size": 11.4}, "rev-vdW-DF2 against HSE06": {"on_each_member's_sign": {"agree": 10, "disagree": 2, "too_close_to_tell": 1}, "on_each_pair's_order": {"agree": 70, "disagree": 2, "too_close_to_tell": 6}, "mean_difference": -0.198, "mean_absolute_difference_as_percent_of_the_mean_size": 23.9, "mean_absolute_difference_in_changes_between_members_as_percent_of_their_mean_size": 18.9}}}, {"quantity": "the (+1/0) level, in eV above the middle of each method's own gap", "methods_and_checks": ["Plane-wave DFT, of single defects or pairs in free-standing monolayers, in cells of 72 to 252 sites at Γ, with no spin–orbit coupling. Each charge's lowest shape and spin was searched for, and charged cells are corrected to a lone defect. HSE06, r²SCAN+rVV10 and rev-vdW-DF2 are relaxed on their own lattices. The screened hybrid, whose exact exchange follows the sheet's screening, is a single point on HSE06's structure. X_Y is X on a site of Y, v a vacancy, ad an adatom and i an interstitial. The levels missed their lab check, by about 15% of the gap against 12 that were measured on substrates, and ordered those no better than chance. HSE06's type of doping was right in 24 of 26 cases. No formation energy was checked against a measurement."], "members": [{"member": "Sc_Mo in MoS₂", "note": "HSE06's gap is 2.22 eV. At the charge +1, r²SCAN+rVV10 has another shape or spin than HSE06, and rev-vdW-DF2 starts from that.", "HSE06": -1.13, "screened hybrid": -1.1, "r²SCAN+rVV10": -1.05, "rev-vdW-DF2": -1.01}, {"member": "Sc_W in WS₂", "note": "HSE06's gap is 2.36 eV. At the charge +1, r²SCAN+rVV10 has another shape or spin than HSE06, and rev-vdW-DF2 starts from that.", "HSE06": -1.21, "screened hybrid": -1.19, "r²SCAN+rVV10": -1.12, "rev-vdW-DF2": -1.09}, {"member": "Sc_W in WSe₂", "note": "HSE06's gap is 2.08 eV.", "HSE06": -1.13, "screened hybrid": -1.1, "r²SCAN+rVV10": -1.03, "rev-vdW-DF2": -0.98}, {"member": "Sc_Mo in MoSe₂", "note": "HSE06's gap is 1.98 eV.", "HSE06": -1.09, "screened hybrid": -1.06, "r²SCAN+rVV10": -0.98, "rev-vdW-DF2": -0.93}, {"member": "Sc_Mo in MoTe₂", "note": "HSE06's gap is 1.57 eV.", "HSE06": -0.92, "screened hybrid": -0.87, "rev-vdW-DF2": -0.73}, {"member": "Sc_B in h-BN", "note": "No such level was found in or near the gap."}, {"member": "Sc_In in InSe", "note": "HSE06's gap is 2.27 eV. In HSE06 the charge +1 is never the lowest (negative U).", "HSE06": -1.12, "screened hybrid": -1.12, "r²SCAN+rVV10": -1.22, "rev-vdW-DF2": -1.06}, {"member": "Sc_Hf in HfS₂", "note": "HSE06's gap is 2.18 eV. A carrier spreads over the cell at one of the two charges, so this value depends on the cell's size. In r²SCAN+rVV10 it moves by +0.12 eV from Γ to the zone's boundary.", "HSE06": -0.93, "screened hybrid": -1.12, "r²SCAN+rVV10": -1.47, "rev-vdW-DF2": -1.46}, {"member": "Sc_Zr in ZrS₂", "note": "HSE06's gap is 2.05 eV. A carrier spreads over the cell at one of the two charges, so this value depends on the cell's size. In r²SCAN+rVV10 it moves by +0.11 eV from Γ to the zone's boundary. In HSE06 the charge 0 is never the lowest (negative U).", "HSE06": -0.52, "screened hybrid": -0.74, "r²SCAN+rVV10": -1.01, "rev-vdW-DF2": -1.08}, {"member": "Sc_Hf in HfSe₂", "note": "No such level was found in or near the gap."}, {"member": "Sc_Zr in ZrSe₂", "note": "No such level was found in or near the gap."}, {"member": "Sc_Pt in PtSe₂", "note": "HSE06's gap is 1.98 eV.", "HSE06": -1.03, "screened hybrid": -0.91, "r²SCAN+rVV10": -0.85, "rev-vdW-DF2": -0.74}, {"member": "Sc_Sn in SnS₂", "note": "HSE06's gap is 2.52 eV. At the charge 0, r²SCAN+rVV10 has another shape or spin than HSE06, and rev-vdW-DF2 starts from that. In HSE06 the charge 0 is never the lowest (negative U).", "HSE06": 0.23, "screened hybrid": 0.06, "r²SCAN+rVV10": -0.16, "rev-vdW-DF2": -0.03}], "agreement": {"margin": 0.1, "all methods": {"on_each_member's_sign": {"agree": 9, "disagree": 1}, "on_each_pair's_order": {"agree": 17, "disagree": 8, "too_close_to_tell": 20}}, "screened hybrid against HSE06": {"on_each_member's_sign": {"agree": 9, "disagree": 0, "too_close_to_tell": 1}, "on_each_pair's_order": {"agree": 24, "disagree": 0, "too_close_to_tell": 21}, "mean_difference": -0.03, "mean_absolute_difference_as_percent_of_the_mean_size": 9.2, "mean_absolute_difference_in_changes_between_members_as_percent_of_their_mean_size": 30.9}, "rev-vdW-DF2 against HSE06": {"on_each_member's_sign": {"agree": 9, "disagree": 0, "too_close_to_tell": 1}, "on_each_pair's_order": {"agree": 17, "disagree": 8, "too_close_to_tell": 20}, "mean_difference": -0.026, "mean_absolute_difference_as_percent_of_the_mean_size": 26.2, "mean_absolute_difference_in_changes_between_members_as_percent_of_their_mean_size": 79.6}, "r²SCAN+rVV10 against HSE06": {"on_each_member's_sign": {"agree": 8, "disagree": 1}, "on_each_pair's_order": {"agree": 13, "disagree": 6, "too_close_to_tell": 17}, "mean_difference": -0.107, "mean_absolute_difference_as_percent_of_the_mean_size": 24.8, "mean_absolute_difference_in_changes_between_members_as_percent_of_their_mean_size": 72.4}}}, {"quantity": "the (0/-1) level, in eV above the middle of each method's own gap", "methods_and_checks": ["Plane-wave DFT, of single defects or pairs in free-standing monolayers, in cells of 72 to 252 sites at Γ, with no spin–orbit coupling. Each charge's lowest shape and spin was searched for, and charged cells are corrected to a lone defect. HSE06, r²SCAN+rVV10 and rev-vdW-DF2 are relaxed on their own lattices. The screened hybrid, whose exact exchange follows the sheet's screening, is a single point on HSE06's structure. X_Y is X on a site of Y, v a vacancy, ad an adatom and i an interstitial. The levels missed their lab check, by about 15% of the gap against 12 that were measured on substrates, and ordered those no better than chance. HSE06's type of doping was right in 24 of 26 cases. No formation energy was checked against a measurement."], "members": [{"member": "Sc_Mo in MoS₂", "note": "HSE06's gap is 2.22 eV.", "HSE06": -0.08, "screened hybrid": -0.08, "r²SCAN+rVV10": -0.12, "rev-vdW-DF2": -0.18}, {"member": "Sc_W in WS₂", "note": "HSE06's gap is 2.36 eV.", "HSE06": -0.19, "screened hybrid": -0.18, "r²SCAN+rVV10": -0.19, "rev-vdW-DF2": -0.24}, {"member": "Sc_W in WSe₂", "note": "HSE06's gap is 2.08 eV. At the charge -1, r²SCAN+rVV10 has another shape or spin than HSE06, and rev-vdW-DF2 starts from that.", "HSE06": -0.13, "screened hybrid": -0.11, "r²SCAN+rVV10": -0.11, "rev-vdW-DF2": -0.15}, {"member": "Sc_Mo in MoSe₂", "note": "HSE06's gap is 1.98 eV. At the charge -1, r²SCAN+rVV10 has another shape or spin than HSE06, and rev-vdW-DF2 starts from that.", "HSE06": -0.05, "screened hybrid": -0.04, "r²SCAN+rVV10": -0.04, "rev-vdW-DF2": -0.11}, {"member": "Sc_Mo in MoTe₂", "note": "HSE06's gap is 1.57 eV.", "HSE06": -0.02, "screened hybrid": 0.0, "r²SCAN+rVV10": 0.0, "rev-vdW-DF2": -0.05}, {"member": "Sc_B in h-BN", "note": "HSE06's gap is 5.67 eV. In HSE06, the screened hybrid, r²SCAN+rVV10, rev-vdW-DF2 and r²SCAN+rVV10 with spin–orbit coupling electrons reach far into the cell's vacuum, so that state may not be bound.", "HSE06": 1.98, "screened hybrid": 2.17, "r²SCAN+rVV10": 1.68, "rev-vdW-DF2": 1.89}, {"member": "Sc_In in InSe", "note": "No such level was found in or near the gap."}, {"member": "Sc_Hf in HfS₂", "note": "HSE06's gap is 2.18 eV. A carrier spreads over the cell, so this is a shallow, band-like level whose depth is mostly set by the cell's size, above all in the screened hybrid. In r²SCAN+rVV10 it moves by -0.19 eV from Γ to the zone's boundary.", "HSE06": -0.83, "screened hybrid": -0.86, "r²SCAN+rVV10": -0.59, "rev-vdW-DF2": -0.39}, {"member": "Sc_Zr in ZrS₂", "note": "HSE06's gap is 2.05 eV. A carrier spreads over the cell, so this is a shallow, band-like level whose depth is mostly set by the cell's size, above all in the screened hybrid. In r²SCAN+rVV10 it moves by -0.19 eV from Γ to the zone's boundary. In HSE06 the charge 0 is never the lowest (negative U).", "HSE06": -0.8, "screened hybrid": -0.81, "r²SCAN+rVV10": -0.57, "rev-vdW-DF2": -0.38}, {"member": "Sc_Hf in HfSe₂", "note": "HSE06's gap is 1.36 eV. A carrier spreads over the cell, so this is a shallow, band-like level whose depth is mostly set by the cell's size, above all in the screened hybrid. In r²SCAN+rVV10 it moves by -0.23 eV from Γ to the zone's boundary.", "HSE06": -0.47, "screened hybrid": -0.48, "r²SCAN+rVV10": -0.29, "rev-vdW-DF2": -0.1}, {"member": "Sc_Zr in ZrSe₂", "note": "HSE06's gap is 1.21 eV. A carrier spreads over the cell, so this is a shallow, band-like level whose depth is mostly set by the cell's size, above all in the screened hybrid. In r²SCAN+rVV10 it moves by -0.23 eV from Γ to the zone's boundary.", "HSE06": -0.42, "screened hybrid": -0.41, "r²SCAN+rVV10": -0.27, "rev-vdW-DF2": -0.07}, {"member": "Sc_Pt in PtSe₂", "note": "HSE06's gap is 1.98 eV.", "HSE06": -0.25, "screened hybrid": -0.1, "r²SCAN+rVV10": -0.03, "rev-vdW-DF2": 0.08}, {"member": "Sc_Sn in SnS₂", "note": "HSE06's gap is 2.52 eV. At the charge 0, r²SCAN+rVV10 has another shape or spin than HSE06, and rev-vdW-DF2 starts from that. In HSE06 the charge 0 is never the lowest (negative U).", "HSE06": -0.65, "screened hybrid": -0.66, "r²SCAN+rVV10": -0.56, "rev-vdW-DF2": -0.34}], "agreement": {"margin": 0.1, "all methods": {"on_each_member's_sign": {"agree": 6, "disagree": 0, "too_close_to_tell": 6}, "on_each_pair's_order": {"agree": 38, "disagree": 7, "too_close_to_tell": 21}}, "screened hybrid against HSE06": {"on_each_member's_sign": {"agree": 8, "disagree": 0, "too_close_to_tell": 4}, "on_each_pair's_order": {"agree": 52, "disagree": 0, "too_close_to_tell": 14}, "mean_difference": 0.0292, "mean_absolute_difference_as_percent_of_the_mean_size": 8.0, "mean_absolute_difference_in_changes_between_members_as_percent_of_their_mean_size": 9.4}, "r²SCAN+rVV10 against HSE06": {"on_each_member's_sign": {"agree": 8, "disagree": 0, "too_close_to_tell": 4}, "on_each_pair's_order": {"agree": 48, "disagree": 0, "too_close_to_tell": 18}, "mean_difference": 0.0683, "mean_absolute_difference_as_percent_of_the_mean_size": 25.6, "mean_absolute_difference_in_changes_between_members_as_percent_of_their_mean_size": 24.9}, "rev-vdW-DF2 against HSE06": {"on_each_member's_sign": {"agree": 6, "disagree": 0, "too_close_to_tell": 6}, "on_each_pair's_order": {"agree": 38, "disagree": 7, "too_close_to_tell": 21}, "mean_difference": 0.156, "mean_absolute_difference_as_percent_of_the_mean_size": 43.8, "mean_absolute_difference_in_changes_between_members_as_percent_of_their_mean_size": 37.7}}}]}